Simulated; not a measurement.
{"formula": "CsYPuBr6", "space_group": "P-31c", "property": "orbital make-up of the electronic states", "method": {"name": "r²SCAN+U (U = 1 eV on Pu), with Löwdin's projections of the states", "program": "dft", "known_error": "We haven't tested it with a U on an f shell, and without a U another choice of orbitals often changes a share by 10 to 60% of itself, and typically moves a centre by 0.1 eV, or by 0.3 for an early metal's d and 0.7 for a metal's p."}, "notes": ["The DFT code projects the states on free atoms' orbitals, made orthogonal by Löwdin's method, and our own script averages over energy, so counts and shares are approximate.", "A shell's centre is the mean energy of the middle 80% of its filled states, over all its element's atoms, and its marks are the means around their 10% and 90% points. Its count includes its share of the bonds, so a formally empty shell has one too.", "Energies are from the valence-band top, and states are counted down to −12 eV, or −17 for Cs 5p, Y 4d, Pu 6d and Br 4p. A shell may have gaps between its marks, so its centre is a mean and needn't be a level. Weight in a distant band can pull a mark far out, and the centre too.", "The U lowers the filled states of the shell that it acts on and raises the empty ones, so these figures depend on its size.", "In reality the 5f states of Pu are much changed by spin–orbit coupling and by correlation, which are left out, so their figures are only a rough guide.", "The shares of the highest filled and the lowest empty state are means over any states that are degenerate with them. Those within 0.3 eV can differ, since a flatter band nearby can outweigh that state.", "The rest of the states lies in shells that aren't named, such as most elements' outer s, or in no orbital, as between the atoms. Most metals' empty p shells aren't projected on, so their neighbours' counts and shares take in part of that weight.", "The empty d shell of Cs isn't projected on, so the other atoms' shares take in part of that weight.", "The d shells of Y and Pu are wide enough to take in part of the neighbours' states, so their weight in the filled states can be too high.", "These states are calculated without spin–orbit coupling, which would split Br 4p and Cs 5p.", "The remaining notes are on the crystal's structure and ground state.", "With spin–orbit coupling a gap in r²SCAN+U is usually too narrow, so it needn't be nearer the real one than the gap without.", "r²SCAN+U can choose the wrong magnetic order, or give one to a crystal that really has none."], "caution": "The crystal's structure or ground state is in some doubt; see the notes after the results.", "values": {"filled_shells": {"Cs 5p": {"electrons_per_atom": 6.0, "centre_eV": -10.4, "lower_mark_eV": -10.4, "upper_mark_eV": -10.4}, "Y 4d": {"electrons_per_atom": 1.5, "centre_eV": -5.44, "lower_mark_eV": null, "upper_mark_eV": -4.0}, "Pu 6d": {"electrons_per_atom": 1.0, "centre_eV": -5.24, "lower_mark_eV": -5.9, "upper_mark_eV": -4.5}, "Pu 5f": {"electrons_per_atom": 6.0, "centre_eV": -0.35, "lower_mark_eV": -0.9, "upper_mark_eV": 0.0}, "Br 4p": {"electrons_per_atom": 5.4, "centre_eV": -4.96, "lower_mark_eV": -5.8, "upper_mark_eV": -4.3}}, "shares_within_0.3_eV_of_the_valence_band_top_percent": {"Pu 5f": 96, "Y 4d": 1, "Br 4p": 1, "the rest": 1}, "shares_within_0.3_eV_of_the_conduction_band_bottom_percent": {"Y 4d": 75, "Br 4p": 9, "Pu 6d": 6, "Pu 5f": 2, "the rest": 8}, "shares_of_the_highest_filled_state_percent": {"Pu 5f": 96, "Br 4p": 3, "the rest": 1}, "shares_of_the_lowest_empty_state_percent": {"Y 4d": 67, "Pu 6d": 14, "Br 4p": 8, "Pu 5f": 1, "the rest": 11}, "other_spins_edge_below_the_valence_band_top_eV": 4.19, "other_spins_edge_above_the_conduction_band_bottom_eV": 0.12, "top_and_bottom_have_opposite_spins": false}, "structure": {"cell": {"a": 7.6, "c": 15.836}, "sites": [["Cs", "2b", 0, 0, 0], ["Y", "2c", "1/3", "2/3", 0.25], ["Pu", "2d", "2/3", "1/3", 0.25], ["Br", "12i", 0.021, 0.3809, 0.1461]], "relaxed_in": "r²SCAN+U (U = 1 eV on Pu)", "starting_structure": "a calculated one from the Alexandria database"}, "ground_state": {"method": "r²SCAN+U", "program": "dft", "energy_above_hull_meV_per_atom": 6, "magnetic_order": "ferromagnetic", "kind_of_order_is_decided_in_this_method": false}, "notes_on_the_results": {"notes": ["Part of Y 4d lies far down, among the s bands, which pull its lower mark down to −7.7 eV, so that isn't given as a value.", "The highest energy at which Cs 5p holds most of the states is −10.32 eV, and the next band begins 4.05 eV above that.", "The remaining notes are on the crystal's structure and ground state.", "The ground state's moments on plutonium are the spins alone, without the orbital moments that spin–orbit coupling brings. The real moments on plutonium, and their order, may be quite different, or they may vanish.", "The magnetic order is undecided, since the lowest states are too close to rank with confidence. The spins lie 7.6 Å or more apart and hardly couple, so they would be paramagnetic at all but the lowest temperatures.", "The electrons with a U may settle in several states, and this is the lowest that a search found in this cell."]}, "run_times": {"this_property": ["r²SCAN+U single point with density of states (18 atoms, 75 k-points, 324-point k-mesh for the density of states, spin-polarised): 1.9 min on 16 vCPUs (Intel Xeon)."]}}